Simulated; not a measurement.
{"formula": "CaIrZnSn", "space_group": "Cmc2_1", "property": "Mössbauer parameters", "of": {"nucleus": "193Ir"}, "method": {"name": "r²SCAN", "program": "dft", "known_error": "These runs use's own PAW data, which differ from the ground state's."}, "notes": ["Spin–orbit coupling is left out, which can move the gradients at and beside Ir and Sn. In our tests it moved some heavy elements' by next to nothing, and Bi's in Bi₂Se₃ by over half.", "The line was fitted to shifts from −2.26 to +0.26 mm/s, so one outside that range may be further off."], "structure": {"cell": {"a": 4.32, "b": 10.363, "c": 7.308}, "sites": [["Ca", "4a", 0, 0.0699, 0], ["Ir", "4a", 0, 0.2124, 0.4893], ["Zn", "4a", 0, 0.3436, 0.796], ["Sn", "4a", 0, 0.3585, 0.1872]], "relaxed_in": "r²SCAN", "starting_structure": "a calculated one from the Open Quantum Materials Database"}, "values": {"sites": {"Ir": {"isomer_shift_mm_per_s": 0.36, "quadrupole_splitting_mm_per_s": 2.33, "Vzz_1e21_V_per_m2": 15.0, "asymmetry": 0.21, "Vzz_axis": "at 33° to its shortest bond (to Zn)"}}}, "ground_state": {"method": "r²SCAN", "program": "dft", "energy_above_hull_meV_per_atom": 23, "magnetic_order": "none"}, "notes_on_the_results": {"notes": ["The parameters are for atoms at rest. Velocities are for the γ ray of 73 keV. The splitting has the sign of eQVzz, for the ground level's tabulated quadrupole moment Q of +751 mb (Stone, IAEA, INDC(NDS)-0833, 2021).", "By Löwdin's projections in the DFT code, Ir's d orbitals hold 8.41 electrons, and dxy + dx²−y² − (dxz + dyz)/2 − dz² is −0.15, with z along the axis of Vzz. These counts move charge from anions to cations, so they compare only between sites with like neighbours, and to about 0.03 electron. A positive imbalance makes Vzz more positive, but uneven p orbitals, which aren't counted, often outweigh it.", "The isomer shift is against Ir metal, from the density at the nucleus by a straight line that is fitted to the measured shifts of 7 sites. So few sites make the known error itself unsure, and five of them are complex ions, which we calculated in salts of our own choice."]}, "run_times": {"this_property": ["r²SCAN single point with electric field gradients (8 atoms, 2,520 k-points): 3.7 min on 4 vCPUs (Intel Xeon).", "r²SCAN single point with electric field gradients on a coarser k-mesh as a check (8 atoms, 1,344 k-points): 2.5 min on 4 vCPUs (Intel Xeon).", "r²SCAN single point (8 atoms, 576 k-points): 32 s on 4 vCPUs (AMD EPYC).", "Together these used 27 vCPU-minutes."]}}